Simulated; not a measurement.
{"formula": "Ba2CuO3", "space_group": "Immm", "property": "infrared spectrum", "method": {"name": "PBEsol+U (U = 7 eV on Cu), from the harmonic vibrations at Γ and the Born charges", "program": "dft", "known_error": "In our tests of r²SCAN on 200 measured infrared and Raman lines of 41 crystals, half of the frequencies were within 1.6% and nine in ten within 7%, soft ones worst, but no intensity was compared with a measurement; none of those tests was in PBEsol+U."}, "notes": ["By symmetry, the optical modes are 2Ag + 2B2g + 2B3g, seen in Raman spectra alone; and 3B1u + 3B2u + 3B3u, seen in infrared spectra alone.", "The magnetic order has less symmetry than the atoms, and the modes are averaged over its domains, so any splitting that it causes is left out.", "The lines are at their harmonic, transverse frequencies. Stability away from Γ wasn't calculated. Only some are described one by one, mostly the strongest. Intensities are areas, averaged over directions and for a mole of the formula as it's written. A relative one has the largest as 100, and is null where symmetry forbids the line. Brackets give the direction of the field that is absorbed. Only the main shares of the kinetic energy are given. A line with no motion named may still stretch bonds.", "The remaining notes are on the crystal's structure and ground state.", "r²SCAN can choose the wrong magnetic order, or give one to a crystal that really has none."], "caution": "The crystal's structure or ground state is in some doubt; see the notes after the results.", "structure": {"cell": {"a": 3.802, "b": 4.105, "c": 13.09}, "sites": [["Ba", "4i", 0, 0, 0.3544], ["Cu", "2a", 0, 0, 0], ["O", "2d", 0.5, 0, 0.5], ["O", "4i", 0, 0, 0.1469]], "relaxed_in": "r²SCAN", "starting_structure": "a calculated one from the Materials Project"}, "values": {"infrared_active_lines": 9, "strongest_line_cm-1": 284, "its_intensity_km_per_mol": 1042, "total_intensity_km_per_mol": 3688, "highest_polar_longitudinal_frequency_cm-1": 521, "lines": [{"frequency_cm-1": 89, "symmetry": "B3g", "relative_intensity": null, "raman_active": true, "kinetic_energy": "Ba 99%"}, {"frequency_cm-1": 130, "symmetry": "B3u (∥ a)", "relative_intensity": 29, "raman_active": false, "kinetic_energy": "Cu 48%, O 26%, Ba 26%"}, {"frequency_cm-1": 139, "symmetry": "B2u (∥ b)", "relative_intensity": 18, "raman_active": false, "kinetic_energy": "Cu 50%, Ba 28%, O 22%"}, {"frequency_cm-1": 163, "symmetry": "B1u (∥ c)", "relative_intensity": 29, "raman_active": false, "kinetic_energy": "Cu 48%, Ba 29%, O 24%"}, {"frequency_cm-1": 201, "symmetry": "B3u (∥ a)", "relative_intensity": 8, "raman_active": false, "kinetic_energy": "O 75%, Cu 24%"}, {"frequency_cm-1": 284, "symmetry": "B2u (∥ b)", "relative_intensity": 100, "raman_active": false, "kinetic_energy": "O 71%, Cu 29%"}, {"frequency_cm-1": 294, "symmetry": "B3u (∥ a)", "relative_intensity": 46, "raman_active": false, "kinetic_energy": "O 86%"}, {"frequency_cm-1": 355, "symmetry": "B1u (∥ c)", "relative_intensity": 16, "raman_active": false, "kinetic_energy": "O 89%"}, {"frequency_cm-1": 393, "symmetry": "B2u (∥ b)", "relative_intensity": 30, "raman_active": false, "kinetic_energy": "O 95%", "motion": "stretches Cu–O"}, {"frequency_cm-1": 433, "symmetry": "B1u (∥ c)", "relative_intensity": 77, "raman_active": false, "kinetic_energy": "O 75%, Cu 25%", "motion": "stretches Cu–O"}], "all_absorbing_lines_cm-1": [130, 139, 163, 201, 284, 294, 355, 393, 433], "their_relative_intensities": [29, 18, 29, 8, 100, 46, 16, 30, 77]}, "ground_state": {"method": "r²SCAN", "program": "dft", "energy_above_hull_meV_per_atom": 0, "magnetic_order": "antiferromagnetic"}, "notes_on_the_results": {"notes": ["Perturbation theory here doesn't take r²SCAN with spin, so the crystal was relaxed again in PBEsol+U, with a U of 7 eV on Cu. These results are for that crystal, and the structure that is given is the one from which it began. The new cell is 2.3% smaller, and its gap on the k-mesh is 1.04 eV.", "The Born charges, as means over directions and each element's atoms, are 2.75 for Ba, 1.54 for Cu and −2.35 for O.", "The remaining notes are on the crystal's structure and ground state.", "Without a U, the gap in r²SCAN of a compound with moments on an open d shell can be several times too narrow."]}, "run_times": {"this_property": ["PBEsol+U single point, 5 runs (12 atoms, spin-polarised): from 13 s (48 k-points) to 33 s (200 k-points) on 4 vCPUs, summing to 2.0 min.", "PBEsol+U search for the lowest filling of the orbitals, 2 runs (12 atoms, 20 k-points, spin-polarised, light settings): 3 to 4 s each on 4 vCPUs (AMD EPYC).", "PBEsol+U relaxation (12 atoms, 48 k-points, spin-polarised, 7 steps): 57 s on 16 vCPUs (AMD EPYC).", "PBEsol+U single point with band energies, 2 runs (12 atoms, 200 k-points, spin-polarised): 34 s (bands at 20 k-points) and 44 s (bands at 96 k-points) on 16 vCPUs (Intel Xeon).", "PBEsol+U DFPT Γ-point phonons, permittivity and Born charges with their ground state (12 atoms, 120 k-points, 480-point k-mesh for the field's response in a reduced basis, spin-polarised): 10 min on 16 vCPUs (AMD EPYC).", "Together these used 3.5 vCPU-hours."]}}